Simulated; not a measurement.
{"formula": "Ag7Au2In2Sn", "space_group": "Imm2", "property": "Bader charges", "method": {"name": "r²SCAN, with Bader's analysis of the density", "program": "our DFT code", "known_error": "In our tests on over 100 crystals, our DFT code's and VASP's mean charges of an element differed by 0.01 e in the median, and by about 0.3 e at most, in perchlorates, where our DFT code's match a calculation with all the electrons."}, "notes": ["Sites are numbered by element in the order of the structure's list, and are given only where an element's atoms differ by 0.05 e or more.", "A Bader charge is not an oxidation state: in a salt it's usually smaller, and in an alloy it also counts how the atoms share the space.", "Our own script averages the atoms' charges, and gives any maximum of the density on a bond between two like atoms of a non-metal or metalloid to those atoms.", "Electrons between the atoms, as in an electride, count as an atom's unless the density has a maximum there.", "The values leave out spin–orbit coupling."], "values": {"mean_charges_e": {"Ag": -0.05, "Au": -0.58, "In": 0.63, "Sn": 0.25}, "charges_of_unlike_sites_e": {"Ag1": -0.1, "Ag2": -0.08, "Ag3": 0.03, "Ag4": -0.08}, "mean_basin_volumes_Å3": {"Ag": 18.0, "Au": 21.9, "In": 17.8, "Sn": 20.3}}, "structure": {"cell": {"a": 4.822, "b": 18.071, "c": 5.184}, "sites": [["Ag", "2a", 0, 0, 0], ["Ag", "4d", 0, 0.0807, 0.4977], ["Ag", "4d", 0, 0.3389, 0.1397], ["Ag", "4d", 0, 0.4173, 0.6609], ["Au", "4d", 0, 0.2465, 0.5806], ["In", "4d", 0, 0.1703, 0.0485], ["Sn", "2b", 0, 0.5, 0.1655]], "relaxed_in": "r²SCAN", "starting_structure": "a calculated one from the Alexandria database"}, "ground_state": {"method": "r²SCAN", "program": "our DFT code", "energy_above_hull_meV_per_atom": 43, "magnetic_order": "none"}, "run_times": {"this_property": ["Our DFT code, r²SCAN single point with Bader charges (12 atoms, 392 k-points): 58 s on 4 vCPUs (AMD EPYC)."]}}